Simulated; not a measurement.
{"formula": "InGa2NpI6", "space_group": "R3", "property": "electric field gradients and quadrupole couplings", "method": {"name": "r²SCAN+U (U = 1 eV on Np)", "program": "dft", "known_error": "In our tests on 74 crystals, none a known magnet or with a U, 83 quadrupole couplings lay typically 10% from the measured ones, but small ones can be far off, and in four salts with nearly degenerate d orbitals Fe's Mössbauer splittings were mostly 1.6 to 3 times too large."}, "notes": ["The gradients are for atoms at rest. Vzz is the tensor's principal value of largest size. A coupling is the size of eQVzz/h, for the isotope's tabulated quadrupole moment Q (Stone, IAEA, INDC(NDS)-0833, 2021). A site's number counts its element's sites in the structure's order.", "Spin–orbit coupling is left out, which can move the gradients at and beside In, Np and I. In our tests it moved some heavy elements' by next to nothing, and Bi's in Bi₂Se₃ by over half.", "The gradients are those of the magnetic state, whose order, uneven filling of the orbitals or slight distortion can give a site a gradient or an asymmetry that the structure's symmetry forbids. Where it makes a site's atoms differ, the largest is given. An NQR line leaves out the hyperfine field of that order, which would split it.", "The remaining notes are on the crystal's structure and ground state.", "The ground state's moments on neptunium are the spins alone, without the orbital moments that spin–orbit coupling brings. The real moments on neptunium, and their order, may be quite different, or they may vanish.", "r²SCAN+U can choose the wrong magnetic order, or give one to a crystal that really has none."], "caution": "The crystal's structure or ground state is in some doubt; see the notes after the results.", "values": {"sites": {"In": {"Vzz_1e21_V_per_m2": 0.6, "asymmetry": 0.0, "isotope": "115In", "quadrupole_coupling_size_MHz": 11.1, "highest_NQR_line_MHz": 1.86}, "Ga1": {"Vzz_1e21_V_per_m2": -0.03, "asymmetry": 0.0, "isotope": "69Ga", "quadrupole_coupling_size_MHz": 0.124, "highest_NQR_line_MHz": 0.062}, "Ga2": {"Vzz_1e21_V_per_m2": -0.35, "asymmetry": 0.0, "isotope": "69Ga", "quadrupole_coupling_size_MHz": 1.45, "highest_NQR_line_MHz": 0.725}, "Np": {"Vzz_1e21_V_per_m2": null}, "I1": {"Vzz_1e21_V_per_m2": -13.3, "asymmetry": 0.62, "Vzz_axis": "at 84° to its shortest bond (to Np)", "isotope": "127I", "quadrupole_coupling_size_MHz": 222, "highest_NQR_line_MHz": 62.5}, "I2": {"Vzz_1e21_V_per_m2": -14.6, "asymmetry": 0.21, "Vzz_axis": "at 73° to its shortest bond (to Np)", "isotope": "127I", "quadrupole_coupling_size_MHz": 243, "highest_NQR_line_MHz": 72.2}}}, "structure": {"cell": {"a": 8.192, "c": 22.7}, "sites": [["In", "3a", 0, 0, 0], ["Ga", "3a", 0, 0, 0.1858], ["Ga", "3a", 0, 0, 0.6922], ["Np", "3a", 0, 0, 0.5077], ["I", "9b", 0.0209, 0.339, 0.1002], ["I", "9b", 0.0496, 0.6949, 0.2628]], "relaxed_in": "r²SCAN+U (U = 1 eV on Np)", "starting_structure": "a calculated one from the Alexandria database"}, "ground_state": {"method": "r²SCAN+U", "program": "dft", "energy_above_hull_meV_per_atom": 85, "magnetic_order": "ferromagnetic", "kind_of_order_is_decided_in_this_method": false}, "notes_on_the_results": {"notes": ["In 10²¹ V/m², Vzz comes out as −4.68 (asymmetry 0.00) at Np. That isn't given as a value, since the f shell may be partly filled, and this calculation can't be relied on for which of its orbitals are filled.", "By Löwdin's projections, I1's p orbital along the axis of Vzz holds 1.83 electrons, and the two across it 1.70 each on average; I2's p orbital along the axis of Vzz holds 1.83 electrons, and the two across it 1.69 each on average. These counts move charge from anions to cations, so they compare only between sites with like neighbours, and to about 0.03 electron. In our tests an imbalance of under 0.2 electron followed the gradient poorly.", "The remaining notes are on the crystal's structure and ground state.", "The magnetic order is undecided, since the lowest states are too close to rank with confidence. The spins lie 8.2 Å or more apart and hardly couple, so they would be paramagnetic at all but the lowest temperatures.", "The gap depends on the order: in r²SCAN+U and on the same k-points, another state, with opposed spins and no net moment, has a gap that is 0.09 eV wider.", "The electrons with a U may settle in several states, and this is the lowest that a search found in this cell."]}, "run_times": {"this_property": ["r²SCAN+U single point with electric field gradients (10 atoms, 128 k-points, spin-polarised): 61 s on 16 vCPUs (Intel Xeon).", "r²SCAN+U single point (10 atoms, 128 k-points, spin-polarised): 62 s on 16 vCPUs (Intel Xeon).", "Together these used 33 vCPU-minutes."]}}